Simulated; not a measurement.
{"formula": "C14H23NOSi", "space_group": "P-1", "property": "orbital make-up of the electronic states", "method": {"name": "r²SCAN+rVV10, with Löwdin's projections of the states", "program": "our DFT code", "known_error": "In our tests on 61 crystals, our DFT code and VASP agreed within 0.05 eV on a centre and 1 point on a share nine times in ten, but another choice of orbitals often changes a share by 10 to 60% of itself, and typically moves a centre by 0.1 eV, or by 0.3 for an early metal's d and 0.7 for a metal's p."}, "notes": ["Our DFT code projects the states on free atoms' orbitals, made orthogonal by Löwdin's method, and our own script averages over energy, so counts and shares are approximate.", "A shell's centre is the mean energy of the middle 80% of its filled states, over all its element's atoms, and its marks are the means around their 10% and 90% points. Its count includes its share of the bonds, so a formally empty shell has one too.", "Energies are from the valence-band top, and states are counted down to −12 eV. A shell may have gaps between its marks, so its centre is a mean and needn't be a level. Weight in a distant band can pull a mark far out, and the centre too.", "The shares of the highest filled and the lowest empty state are means over any states that are degenerate with them. Those within 0.3 eV can differ, since a flatter band nearby can outweigh that state.", "The rest of the states lies in shells that aren't named, such as most elements' outer s, or in no orbital, as between the atoms.", "The remaining notes are on the crystal's structure and ground state.", "In a crystal of molecules, the gap in r²SCAN+rVV10 was typically 35 to 45% narrower than by G₀W₀ in our tests."], "caution": "Some of these results are doubtful; see the notes after them.", "values": {"filled_shells": {"N 2p": {"electrons_per_atom": 3.5, "centre_eV": -2.67, "lower_mark_eV": -4.0, "upper_mark_eV": -1.7}, "H 1s": {"electrons_per_atom": 0.7, "centre_eV": -4.56, "lower_mark_eV": -10.6, "upper_mark_eV": -1.2}, "Si 3p": {"electrons_per_atom": 1.6, "centre_eV": -4.27, "lower_mark_eV": -11.3, "upper_mark_eV": -0.9}, "C 2p": {"electrons_per_atom": 3.1, "centre_eV": -3.64, "lower_mark_eV": -8.0, "upper_mark_eV": -1.0}, "O 2p": {"electrons_per_atom": 4.8, "centre_eV": -3.18, "lower_mark_eV": -7.9, "upper_mark_eV": -0.3}}, "shares_within_0.3_eV_of_the_valence_band_top_percent": {"C 2p": 48, "O 2p": 32, "H 1s": 12, "N 2p": 3, "Si 3p": 2, "the rest": 4}, "shares_within_0.3_eV_of_the_conduction_band_bottom_percent": {"C 2p": 40, "N 2p": 30, "H 1s": 9, "O 2p": 4, "Si 3p": 3, "the rest": 14}, "shares_of_the_highest_filled_state_percent": {"C 2p": 48, "O 2p": 33, "H 1s": 12, "N 2p": 3, "Si 3p": 1, "the rest": 3}, "shares_of_the_lowest_empty_state_percent": {"H 1s": 32, "C 2p": 23, "N 2p": 14, "O 2p": 1, "the rest": 30}}, "structure": {"cell": {"a": 6.55, "b": 9.323, "c": 12.055, "alpha": 107.31, "beta": 102.81, "gamma": 98.02}, "sites": [["N", "2i", 0.1533, 0.2709, 0.0158], ["H", "2i", -0.0052, 0.3626, 0.4956], ["H", "2i", 0.0172, 0.155, 0.3271], ["H", "2i", 0.0606, 0.8747, 0.4504], ["H", "2i", 0.0814, 0.9413, 0.8315], ["H", "2i", 0.134, 0.5388, 0.1579], ["H", "2i", 0.1323, 0.4697, 0.3417], ["H", "2i", 0.1239, 0.2256, 0.2254], ["H", "2i", 0.1703, 0.6588, 0.8501], ["H", "2i", 0.2053, 0.1741, 0.5425], ["H", "2i", 0.201, 0.1067, 0.7267], ["H", "2i", 0.259, 0.6651, 0.3823], ["H", "2i", 0.2395, 0.9253, 0.0278], ["H", "2i", 0.2465, 0.6013, 0.6467], ["H", "2i", 0.2587, 0.5556, 0.9449], ["H", "2i", 0.3871, 0.4569, 0.5974], ["H", "2i", 0.3613, 0.9525, 0.6168], ["H", "2i", 0.4471, 0.09, 0.1085], ["H", "2i", 0.4356, 0.7754, 0.6067], ["H", "2i", 0.461, 0.1082, 0.4687], ["H", "2i", 0.4584, 0.3448, 0.8761], ["H", "2i", 0.4894, 0.9065, 0.1081], ["H", "2i", 0.4884, 0.4186, 0.178], ["H", "2i", 0.4919, 0.6987, 0.2661], ["Si", "2i", 0.2758, 1.008, 0.248], ["C", "2i", -0.0186, 0.4281, 0.7916], ["C", "2i", 0.0118, 0.2666, 0.7926], ["C", "2i", 0.0571, 0.3695, 0.5896], ["C", "2i", 0.063, 0.1215, 0.2427], ["C", "2i", 0.105, 0.5825, 0.3403], ["C", "2i", 0.0905, 0.2112, 0.5926], ["C", "2i", 0.0923, 0.2717, 0.9185], ["C", "2i", 0.1788, 0.2197, 0.7236], ["C", "2i", 0.1967, 0.5454, 0.85], ["C", "2i", 0.2709, 0.488, 0.6484], ["C", "2i", 0.3715, 0.9788, 0.1105], ["C", "2i", 0.3587, 0.4972, 0.7798], ["C", "2i", 0.392, 0.3388, 0.7826], ["C", "2i", 0.5052, 0.1057, 0.3861], ["O", "2i", 0.1884, 0.8391, 0.2624]], "relaxed_in": "r²SCAN+rVV10", "starting_structure": "a measured one from the Crystallography Open Database"}, "ground_state": {"method": "r²SCAN+rVV10", "program": "our DFT code", "energy_above_hull_meV_per_atom": 148, "magnetic_order": "none"}, "notes_on_the_results": {"notes": ["What a shell has below the lowest energy that is counted, as in the 2s bands of N, O and F, is left out, so its count can be short. That limit may run through a band here, so the marks and centres of H 1s and Si 3p may depend on it.", "The remaining notes are on the crystal's structure and ground state.", "Its volume ends 7% smaller than in the measured structure from which it began. The calculation leaves out thermal and zero-point expansion."]}, "run_times": {"this_property": ["Our DFT code, r²SCAN+rVV10 single point with density of states (80 atoms, 36 k-points, 315-point k-mesh for the density of states): 2.5 min on 16 vCPUs (AMD EPYC)."]}}